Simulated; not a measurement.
{"formula": "La2Ir5AlB2", "space_group": "P4/mbm", "property": "optical response and colour of a metal", "method": {"name": "r²SCAN", "program": "dft", "known_error": "In our tests on 21 metals, its reflectance near 633 nm missed the measured one by 4 percentage points in the median, but by 19 to 28 in copper, TiN and AuAl₂, and in an earlier test by 38 in VN."}, "notes": ["The spectrum is that of independent particles, without local fields or spin–orbit coupling. The free electrons' damping isn't calculated, but taken as 0.1 eV. The transitions between bands are smeared by 0.1 eV, and their lifetimes, which would smooth peaks and dips, are left out.", "A reflectance is a flat surface's at normal incidence, and the colour is that of its mirror reflection in daylight. They and ε are means over polarisations. The film is free-standing and has that mean ε, and the sunlight is AM1.5G. The sphere is far smaller than the wavelength, and a value for a range is a mean over photon energy.", "r²SCAN misplaces the f levels of La, so the transitions from or to them are unreliable.", "The lowest plasmon is taken as the first energy at which ε₁ rises through zero with an ε₂ under 2, or under 5 if that zero is sharp. The strongest peak of energy loss can lie far higher. Over 8 eV ε₁ often grazes zero, so the plasmon can be many eV wide, and another zero could have counted. Its energy hasn't been tested against measurement."], "structure": {"cell": {"a": 9.889, "c": 3.146}, "sites": [["La", "4g", 0.1791, 0.6791, 0], ["Ir", "2c", 0, 0.5, 0.5], ["Ir", "8j", 0.067, 0.2244, 0.5], ["Al", "2a", 0, 0, 0], ["B", "4g", 0.3809, 0.8809, 0]], "relaxed_in": "r²SCAN", "starting_structure": "a guess, made by putting other elements into a known structure and scaling its cell"}, "values": {"unscreened_plasma_energy_of_free_electrons_eV": 3.43, "least_unscreened_plasma_energy_over_polarisations_eV": 3.11, "polarisation_of_plasmon_and_onset": "along c", "lowest_plasmon_eV": 13.9, "interband_onset_eV": null, "reflectance_percent": {"450 nm": 44, "550 nm": 47, "633 nm": 48, "650 nm": 48}, "permittivity_at_633_nm": {"ε1": 7.0, "ε2": 18}, "interband_ε2": {"0.5 eV": 48, "0.75 eV": 42, "1 eV": 26, "1.25 eV": 17, "1.5 eV": 17, "2 eV": 17, "3 eV": 14, "5 eV": 13}, "colour_CIELAB": {"L*": 74, "a*": -1, "b*": 3, "C*": 3}, "sunlight_absorbed_by_an_opaque_piece_percent": 49, "daylight_through_a_10_nm_film_percent": 26, "width_of_hyperbolic_range_eV": 0.0, "absorption_of_a_small_sphere_in_water_um2_per_um3": {"400 to 700 nm": 12, "700 to 1350 nm": 5.9}, "mean_interband_ε2_from_800_to_2500_nm": 29}, "ground_state": {"method": "r²SCAN", "program": "dft", "energy_above_hull_meV_per_atom": 236, "magnetic_order": "none"}, "notes_on_the_results": {"notes": ["The free electrons' plasma energy is 3.43 eV (3.1 across c and 4.0 along c). The plasmon is given for light polarised along c, where the crystal conducts best. That polarisation's ε₁ first rises through zero at 1.14 eV, but with an ε₂ of 8.0 that is too damped to count as a plasmon. The lowest zero that is sharp, or has little loss, is the plasmon at 13.90 eV.", "For light polarised along c, the ε₂ of the transitions between bands is already over 1 at 0.3 eV, the lowest energy that is looked at, so no onset is given. A clear window, in which it stays under 1 just above the plasmon, is looked for only where the plasmon lies under 5 eV.", "At 633 nm, depending on the polarisation, it reflects 50% across c and 43% along c, a contrast of 7 points.", "Between 0.5 and 5 eV, a small sphere of it in water absorbs with its most prominent peak at 1.13 eV, where its cross-section for each volume is 7.3 μm² per μm³ and ε is −0.59 + 8.2i for the polarisation that absorbs most. By 5 eV that cross-section has risen further, to 35. The sphere's plasmon needs ε₁ near −3.5 and a small ε₂.", "From 0.43 eV to 0.86 eV, ε₁ is negative for one polarisation and positive for another, and that is the widest of several such stretches. But to count as hyperbolic it has to be larger in size than ε₂ in both, and no such range is 0.05 eV wide. Within that stretch it comes nearest at 0.61 eV, where ε is 9.4 + 55i across c and −33 + 39i along c."]}, "run_times": {"this_property": ["r²SCAN single point with independent-particle optics (20 atoms, 224 k-points, 112-point k-mesh for the optics, 311 bands, k·p interpolation between the k-points): 3.4 min on 4 vCPUs (AMD EPYC)."]}}